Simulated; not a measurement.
{"formula": "TlBeInF4", "space_group": "P2_1/m", "property": "Bader charges", "method": {"name": "r²SCAN, with Bader's analysis of the density", "program": "our DFT code", "known_error": "In our tests on over 100 crystals, our DFT code's and VASP's mean charges of an element differed by 0.01 e in the median, and by about 0.3 e at most, in perchlorates, where our DFT code's match a calculation with all the electrons."}, "notes": ["A Bader charge is not an oxidation state: in a salt it's usually smaller, and in an alloy it also counts how the atoms share the space.", "Our own script averages the atoms' charges, and gives any maximum of the density on a bond between two like atoms of a non-metal or metalloid to those atoms.", "The values leave out spin–orbit coupling.", "The remaining notes are on the crystal's structure and ground state.", "Without spin–orbit coupling, the gap in r²SCAN of a halide of Tl or Pb is typically about 10% too narrow.", "With spin–orbit coupling a gap in r²SCAN is usually too narrow, so it needn't be nearer the real one than the gap without."], "structure": {"cell": {"a": 5.9, "b": 5.616, "c": 7.173, "beta": 101.07}, "sites": [["Tl", "2e", 0.2191, 0.25, 0.0932], ["Be", "2e", 0.4974, 0.25, 0.7184], ["In", "2e", 0.8302, 0.25, 0.4335], ["F", "2e", 0.4588, 0.25, 0.4978], ["F", "2e", 0.7617, 0.25, 0.7915], ["F", "4f", 0.3877, 0.0246, 0.7921]], "relaxed_in": "r²SCAN", "starting_structure": "a calculated one from the Alexandria database"}, "values": {"mean_charges_e": {"Tl": 0.86, "Be": 1.78, "In": 0.89, "F": -0.88}, "mean_basin_volumes_Å3": {"Tl": 29.0, "Be": 1.3, "In": 26.9, "F": 14.8}}, "ground_state": {"method": "r²SCAN", "program": "our DFT code", "energy_above_hull_meV_per_atom": 20, "magnetic_order": "none"}, "run_times": {"this_property": ["Our DFT code, r²SCAN single point with Bader charges (14 atoms, 160 k-points): 19 s on 4 vCPUs (Intel Xeon)."]}}